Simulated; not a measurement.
{"formula": "Cs4Ce3AgS8", "space_group": "R-3m", "property": "relaxed structure and formation energy", "method": {"name": "r²SCAN+rVV10", "program": "dft", "known_error": "On compounds with a large volume per atom in our tests, it missed measured formation enthalpies by 0.06 eV per atom and volumes by 1.7% on average. Its competing phases and elements may have used any of our builds. Put on one zero, their energies agreed within 0.13 meV per atom in nine of ten, but about one magnetic run in fifty ended in another state."}, "notes": ["A learned potential took the relaxation's first steps, and DFT finished it. No distortion of lower symmetry was looked for, except any that an order of spins or orbitals brings, so the crystal may be unstable against one.", "The hull is built from a list of measured and predicted phases of these elements, in the same method. Most of those were relaxed by a learned potential and then loosely by DFT, which in a few left the potential's cell as it was.", "In our tests the cohesive energies of 22 transition metals missed by 0.4 eV per atom on average, and a compound carries its elements' errors in proportion.", "The states at the Fermi level are averaged over about 0.1 eV.", "A label such as Cs1 counts that element's sites, in the structure's order.", "The formation energy is relative to bcc Cs, fcc Ag, fcc Ce and orthorhombic S₈.", "Our list of phases has no other structure of this formula, so none was compared.", "r²SCAN leaves the 4f electron of trivalent Ce at the Fermi level, which can make an insulator a metal. A partly filled 4f shell has several states in r²SCAN, and a calculation can end in one that is up to 0.1 eV per atom above the lowest.", "r²SCAN+rVV10 can give a metal moments that are too large, or that the real one lacks, and can choose the wrong order.", "The moment on Ce is the spin alone, without the orbital moment, which opposes the spin and is usually larger."], "caution": "Some of these results are doubtful; see the notes after them.", "values": {"formation_energy_eV_per_atom": -1.73, "energy_above_hull_meV_per_atom": 63, "cohesive_energy_eV_per_atom": 4.48, "band_gap_eV": 0.0, "states_at_fermi_level_per_eV_per_atom": 0.92, "unenhanced_sommerfeld_coefficient_mJ_per_K2_per_mol_of_atoms": 2.16, "density_g_per_cm3": 4.61, "volume_Å3_per_atom": 29.62, "magnetic_order": "ferromagnetic", "kind_of_order_is_decided_in_this_method": false, "net_moment_μB_per_formula_unit": 1.0, "dimensions_of_bonding": 3, "is_polar": false, "nearest_neighbours_Å": {"Ce–S": 2.76, "Ag–S": 2.88, "Cs–S": 3.42}, "neighbours": {"Cs1": "6 S at 3.42 Å", "Cs2": "6 S (2 at 3.45 and 4 at 3.51 Å)", "Ag": "6 S at 2.88 Å [AgS₆ octahedron, angles 84 to 96°]", "Ce": "6 S (4 at 2.76 and 2 at 2.82 Å) [CeS₆ octahedron, angles 84 to 96°]", "S1": "3 Ce at 2.82 Å and 3 Cs at 3.45 Å", "S2": "2 Ce at 2.76 Å, 1 Ag at 2.88 Å and 3 Cs (1 at 3.42 and 2 at 3.51 Å)"}, "lowest_mixture_of_other_formulas": [{"formula": "CsCeS2", "space_group": "P6_3/mmc", "share_of_atoms": 0.5, "formation_energy_eV_per_atom": -2.132, "structure_is_by_analogy": true}, {"formula": "CsCeAgS3", "space_group": "Cmcm", "share_of_atoms": 0.375, "formation_energy_eV_per_atom": -1.551, "structure_is_by_analogy": true}, {"formula": "Cs2S2", "space_group": "Pbam", "share_of_atoms": 0.125, "formation_energy_eV_per_atom": -1.16, "structure_is_by_analogy": true}], "energy_above_that_mixture_meV_per_atom": 63}, "structure": {"cell": {"a": 8.269, "c": 24.013}, "sites": [["Cs", "3a", 0, 0, 0], ["Cs", "9e", 0.5, 0, 0], ["Ag", "3b", 0, 0, 0.5], ["Ce", "9d", 0.5, 0, 0.5], ["S", "6c", 0, 0, 0.2293], ["S", "18h", 0.16, 0.84, 0.1055]], "relaxed_in": "r²SCAN+rVV10", "before_relaxation": {"source": "a calculated one from the Alexandria database", "space_group": "R-3m", "cell": {"a": 8.412, "c": 24.004}, "sites": [["Cs", "3a", 0, 0, 0], ["Cs", "9e", 0.5, 0, 0], ["Ag", "3b", 0, 0, 0.5], ["Ce", "9d", 0.5, 0, 0.5], ["S", "6c", 0, 0, 0.2282], ["S", "18h", 0.1584, 0.8416, 0.1062]]}}, "notes_on_the_results": {"notes": ["Through its 6 S, Ag shares edges with 6 Ce. Through its 6 S, Ce shares edges with 2 Ag and 4 Ce. That count leaves out Cs.", "The Cs₂S₂ in the mixture lies 13 meV per atom below a measured form, which is in space group Immm (COD 1529661).", "The magnetic order is undecided, since the lowest states are too close to rank with confidence.", "Any gap is under 0.05 eV. Its Fermi level lies less than 0.1 eV below a gap of about 0.4 eV, with 2 holes between them for every 16 atoms."]}, "run_times": {"relaxation_and_ground_state": ["The learned potential PET-MAD, first guess at the structure, which DFT may not use (16 atoms): 12 s on 4 vCPUs (Intel Xeon).", "r²SCAN+rVV10 single point (16 atoms, 25 k-points, spin-polarised): 2.5 min on 4 vCPUs (Intel Xeon).", "r²SCAN+rVV10 single point, 6 runs (spin-polarised): from 42 s (16 atoms, 108 k-points, light settings) to 5.5 min (32 atoms, 256 k-points) on 16 vCPUs (Intel Xeon), summing to 17 min.", "r²SCAN+rVV10 relaxation (16 atoms, 108 k-points, spin-polarised, 5 steps): 4.7 min on 16 vCPUs (Intel Xeon).", "r²SCAN+rVV10 single point, 4 runs: from 6 s (16 atoms, 108 k-points, light settings) to 2.0 min (32 atoms, 54 k-points, spin-polarised, light settings) on 16 vCPUs (Intel Xeon), summing to 4.4 min.", "r²SCAN+rVV10 relaxation (16 atoms, 8×8×8 k-mesh, spin-polarised, 4 steps): 4.4 min on 16 vCPUs (Intel Xeon).", "r²SCAN+rVV10 single point with band energies, 2 runs (16 atoms, 8×8×8 k-mesh, spin-polarised): 3.4 min (bands at 66 k-points) and 3.5 min (bands at 27 k-points) on 16 vCPUs (Intel Xeon).", "Together these used 10 vCPU-hours."]}}